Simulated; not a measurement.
{"formula": "Y2Si(PO4)2(P2O7)", "space_group": "P2_12_12", "property": "Seebeck coefficient against doping and temperature", "of": {"carriers": "electrons"}, "method": {"name": "Boltzmann equation at a constant relaxation time, on HSE06's bands with spin–orbit coupling, as our own script fitted them to its levels and r²SCAN's", "program": "The DFT code and BoltzTraP2 26.3.1", "known_error": "In our only tests with gaps over 1 eV in r²SCAN, on three oxides and TiCoSb, whose gaps reach 2.2 eV, it fell short of all 14 measured coefficients, typically by a third. Our checks add no k-points between the lines that a note describes, so a value can occasionally be off by several times what they show, above all where many bands cross near an edge, as in a supercell."}, "notes": ["Each mass is that of one parabolic band with as many electrons and the same conductivity or Seebeck coefficient.", "The values without an axis are for grains of all orientations side by side.", "While one sign of carrier conducts, the coefficient depends on how the relaxation time changes with energy, and not on its length. The second set of values has scattering in proportion to the density of states, which in doped crystals missed measurements by more, nearly always falling short, and sometimes had the wrong sign.", "The highest power factor is sought among the dopings of 10¹⁷ to 10²¹ per cm³ that give the coefficient the carriers' own sign, and leave the Fermi level within 0.5 eV of the gap.", "Doping only moves the Fermi level in the static crystal's bands, which is crude at 10²¹ per cm³. Phonon drag and polarons are left out, and whether the crystal can be so doped or so heated isn't calculated.", "The remaining notes are on the crystal's structure and ground state.", "The gap in r²SCAN is typically 20 to 30% too narrow, by our tests."], "caution": "Some of these results are doubtful; see the notes after them.", "structure": {"cell": {"a": 7.008, "b": 16.356, "c": 5.461}, "sites": [["Y", "4c", 0.0938, 0.2837, 0.1324], ["Si", "2a", 0, 0, 0.5374], ["P", "4c", 0.088, 0.1692, 0.686], ["P", "4c", 0.1349, 0.4273, 0.6507], ["O", "2b", 0, 0.5, 0.5707], ["O", "4c", 0.0717, 0.0726, 0.7176], ["O", "4c", 0.0773, 0.7922, 0.8308], ["O", "4c", 0.0871, 0.1856, 0.4153], ["O", "4c", 0.093, 0.3981, 0.9033], ["O", "4c", 0.1226, 0.3656, 0.4512], ["O", "4c", 0.1645, 0.97, 0.3504], ["O", "4c", 0.2354, 0.6986, 0.1749]], "relaxed_in": "r²SCAN", "starting_structure": "a calculated one from the Materials Project"}, "values": {"net_doping_per_cm3": [1e+18, 1e+19, 1e+20, 1e+21], "seebeck_coefficient_microvolt_per_K": {"300 K": [-414, -223, -75, null], "600 K": [-506, -310, -134, null], "900 K": [-560, -363, -177, null]}, "seebeck_coefficient_with_scattering_by_density_of_states_microvolt_per_K": {"300 K": [-369, -181, -49, null], "600 K": [-458, -263, -96, null], "900 K": [-510, -314, -133, null]}, "seebeck_coefficient_by_axis_microvolt_per_K": {"a": {"300 K": [-414, -223, -75, null], "600 K": [-506, -310, -134, null], "900 K": [-560, -362, -177, null]}, "b": {"300 K": [-414, -223, -76, null], "600 K": [-507, -311, -136, null], "900 K": [-561, -364, -178, null]}, "c": {"300 K": [-414, -223, -74, null], "600 K": [-505, -309, -133, null], "900 K": [-559, -362, -176, null]}}, "conductivity_over_relaxation_time_1e18_per_ohm_m_s": {"300 K": [0.051, 0.51, 4.9, null], "600 K": [0.049, 0.49, 4.8, null], "900 K": [0.048, 0.48, 4.7, null]}, "conductivity_over_relaxation_time_by_axis_1e18_per_ohm_m_s": {"a": {"300 K": [0.05, 0.5, 4.8, null], "600 K": [0.049, 0.49, 4.7, null], "900 K": [0.047, 0.47, 4.6, null]}, "b": {"300 K": [0.053, 0.53, 5.1, null], "600 K": [0.052, 0.51, 5.0, null], "900 K": [0.05, 0.5, 4.9, null]}, "c": {"300 K": [0.049, 0.49, 4.7, null], "600 K": [0.048, 0.48, 4.6, null], "900 K": [0.046, 0.46, 4.5, null]}}, "fermi_level_above_the_conduction_band_bottom_eV": {"300 K": [-0.06, 0.01, 0.14, null], "600 K": [-0.17, -0.05, 0.12, null], "900 K": [-0.31, -0.13, 0.09, null]}, "conductivity_mass_in_electron_masses": {"300 K": [0.55, 0.56, 0.58, null], "600 K": [0.57, 0.57, 0.59, null], "900 K": [0.59, 0.59, 0.6, null]}, "seebeck_mass_in_electron_masses": {"300 K": [0.54, 0.54, 0.56, null], "600 K": [0.55, 0.55, 0.56, null], "900 K": [0.56, 0.56, 0.56, null]}, "highest_power_factor_over_relaxation_time_1e10_W_per_m_K2_s": {"300 K": 3.1, "600 K": 8.7, "900 K": 15}, "doping_at_that_power_factor_per_cm3": {"300 K": 4e+19, "600 K": 1e+20, "900 K": 2e+20}, "seebeck_coefficient_at_that_power_factor_microvolt_per_K": {"300 K": -131, "600 K": -129, "900 K": -139}, "gap_of_these_bands_eV": 7.55}, "ground_state": {"method": "r²SCAN", "program": "dft", "energy_above_hull_meV_per_atom": 11, "magnetic_order": "none"}, "notes_on_the_results": {"notes": ["The bands are r²SCAN's, corrected by a fit to HSE06's own levels at 34 k-points. Near the edges the fit misses a point that is left out of it by about 2 meV, on average.", "The bands have a gap of 7.55 eV, against a gap of 6.42 eV in r²SCAN with spin–orbit coupling.", "The sums count the calculated bands' states within 1.2 eV of the band edges, with BoltzTraP2's limit on the Fermi function's argument (fd._FD_XMAX) set to 60. For the second set, our script finds the mean squared velocity at each energy in bins of 0.005 meV, on up to eight randomly shifted k-meshes.", "BoltzTraP2 interpolated the bands from 377 k-points that symmetry leaves distinct, and misses further points near the edges by about 1 meV. The crystal's lattice planes lie up to 16.4 Å apart, so each k-point near a band edge was put on a line of 16 across the zone, at right angles to those planes. As a check, the sums were repeated with lines of half as many, and with a Fourier series that is smoother from one line to the next, each time with other random shifts. That changes the given tables of Seebeck coefficients and conductivities by 5% or less, with a coefficient's size taken as at least 86 μV/K and at most 500.", "A null Seebeck coefficient at one doping is where the Fermi level would lie over 0.5 eV beyond the gap, which wasn't calculated."]}, "run_times": {"this_property": ["r²SCAN+SOC single point with band energies, 7 runs (44 atoms, 18 k-points): from 42 s (bands at 4 k-points) to 2.1 min (bands at 36 k-points) on 16 vCPUs (AMD EPYC), summing to 9.6 min.", "Gaussian-process model of a hybrid's correction to the bands, 3 runs: 1 to 3 s each on 4 vCPUs (Intel Xeon), summing to 6 s.", "HSE06+SOC single point with band energies, 5 runs (44 atoms, 9 k-points, bands at 6 k-points, light settings): 8.7 to 14 min each on 8 vCPUs (AMD EPYC), summing to 58 min.", "r²SCAN+SOC single point with band energies, 5 runs (44 atoms, 18 k-points): from 2.8 min to 8.1 min (both of those: bands at 56 k-points) on 16 vCPUs (Intel Xeon), summing to 26 min.", "BoltzTraP2, band interpolation and Boltzmann transport, 3 runs (44 atoms, 62 bands): from 58 s to 63 s (both of those: 377 irreducible k-points) on 4 vCPUs (Intel Xeon), summing to 3.0 min.", "Together these used 17 vCPU-hours."]}}